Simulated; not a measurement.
{"formula": "Ba2PtAs2", "space_group": "C2/m", "property": "optical response and colour of a metal", "method": {"name": "r²SCAN+rVV10", "program": "dft", "known_error": "In our tests on 21 metals, its reflectance near 633 nm missed the measured one by 4 percentage points in the median, but by 19 to 28 in copper, TiN and AuAl₂, and in an earlier test by 38 in VN."}, "notes": ["The spectrum is that of independent particles, without local fields or spin–orbit coupling. The free electrons' damping isn't calculated, but taken as 0.1 eV. The transitions between bands are smeared by 0.1 eV, and their lifetimes, which would smooth peaks and dips, are left out.", "A reflectance is a flat surface's at normal incidence, and the colour is that of its mirror reflection in daylight. They and ε are means over polarisations. The film is free-standing and has that mean ε, and the sunlight is AM1.5G. The sphere is far smaller than the wavelength, and a value for a range is a mean over photon energy.", "The lowest plasmon is taken as the first energy at which ε₁ rises through zero with an ε₂ under 2, or under 5 if that zero is sharp. The strongest peak of energy loss can lie far higher. Over 8 eV ε₁ often grazes zero, so the plasmon can be many eV wide, and another zero could have counted. Its energy hasn't been tested against measurement."], "values": {"unscreened_plasma_energy_of_free_electrons_eV": 2.21, "least_unscreened_plasma_energy_over_polarisations_eV": 0.86, "polarisation_of_plasmon_and_onset": "in the direction in which the crystal conducts best", "lowest_plasmon_eV": 11.61, "interband_onset_eV": null, "reflectance_percent": {"450 nm": 37, "550 nm": 37, "633 nm": 37, "650 nm": 38}, "permittivity_at_633_nm": {"ε1": 5.4, "ε2": 10}, "interband_ε2": {"0.5 eV": 14, "0.75 eV": 12, "1 eV": 8.9, "1.25 eV": 9.2, "1.5 eV": 14, "2 eV": 10, "3 eV": 7.8, "5 eV": 6.9}, "colour_CIELAB": {"L*": 67, "a*": 0, "b*": 0, "C*": 0}, "sunlight_absorbed_by_an_opaque_piece_percent": 60, "daylight_through_a_10_nm_film_percent": 40, "width_of_hyperbolic_range_eV": 0.26, "absorption_of_a_small_sphere_in_water_um2_per_um3": {"400 to 700 nm": 16, "700 to 1350 nm": 6.5}, "mean_interband_ε2_from_800_to_2500_nm": 11}, "structure": {"cell": {"a": 12.084, "b": 4.284, "c": 11.629, "beta": 108.63}, "sites": [["Ba", "4i", 0.0825, 0, 0.399], ["Ba", "4i", 0.3049, 0, 0.8619], ["Pt", "4i", 0.4285, 0, 0.183], ["As", "4i", 0.0444, 0, 0.9126], ["As", "4i", 0.3454, 0, 0.3521]], "relaxed_in": "r²SCAN+rVV10", "starting_structure": "a calculated one from the Alexandria database"}, "ground_state": {"method": "r²SCAN+rVV10", "program": "dft", "energy_above_hull_meV_per_atom": 39, "magnetic_order": "none"}, "notes_on_the_results": {"notes": ["The free electrons' plasma energy is 2.21 eV (3.5 along b, 1.4 at 15° from a and 0.9 at 34° from c). The plasmon is given for light polarised in the direction in which the crystal conducts best. That polarisation's ε₁ first rises through zero at 1.31 eV, but with an ε₂ of 6.3 that is too damped to count as a plasmon. The lowest zero that is sharp, or has little loss, is the plasmon at 11.61 eV.", "Up to 8 eV, the mean ε₂ of the transitions between bands has local peaks of 14 at 1.5 eV and 7.6 at 4.2 eV. For light polarised in the direction in which the crystal conducts best, the ε₂ of the transitions between bands is already over 1 at 0.3 eV, the lowest energy that is looked at, so no onset is given. A clear window, in which it stays under 1 just above the plasmon, is looked for only where the plasmon lies under 5 eV.", "At 633 nm, by axis, ε is 2.1 + 14i at 18° from c, 5.4 + 9.5i along b and 8.8 + 6.9i at 37° from a. Depending on the polarisation, the reflectance runs from 32 to 45%, a contrast of 14 points by the unrounded values.", "The absorption of a small sphere of it in water has no strong, clear peak between 0.5 and 5 eV, but rises to 48 μm² per μm³ by 5 eV. The sphere's plasmon needs ε₁ near −3.5 and a small ε₂.", "From 0.3 eV, the lowest energy that is looked at, to 0.56 eV the crystal is hyperbolic: ε₁ is negative for one polarisation and positive for another, and in both larger in size than ε₂. The loss matters least at 0.47 eV, where ε is −40 + 26i along b and 7.0 + 4.5i nearly perpendicular to the bc plane. Its upper end is set by the negative ε₁, and just beyond it ε is −22 + 22i along b."]}, "run_times": {"this_property": ["r²SCAN+rVV10 single point with independent-particle optics (10 atoms, 200 k-points, 108 empty bands): 33 min on 16 vCPUs (AMD EPYC)."]}}